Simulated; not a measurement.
{"formula": "CsCaPSe4", "space_group": "P2_1/m", "property": "Bader charges", "method": {"name": "r²SCAN+rVV10, with Bader's analysis of the density", "program": "our DFT code", "known_error": "In our tests on over 100 crystals, our DFT code's and VASP's mean charges of an element differed by 0.01 e in the median, and by about 0.3 e at most, in perchlorates, where our DFT code's match a calculation with all the electrons."}, "notes": ["A Bader charge is not an oxidation state: in a salt it's usually smaller, and in an alloy it also counts how the atoms share the space.", "Our own script averages the atoms' charges, and gives any maximum of the density on a bond between two like atoms of a non-metal or metalloid to those atoms.", "The remaining notes are on the crystal's structure and ground state.", "The gap in r²SCAN+rVV10 is typically 20 to 30% too narrow, by our tests."], "values": {"mean_charges_e": {"Cs": 0.81, "Ca": 1.53, "P": 0.54, "Se": -0.72}, "mean_basin_volumes_Å3": {"Cs": 38.8, "Ca": 14.4, "P": 14.3, "Se": 36.1}}, "structure": {"cell": {"a": 6.654, "b": 7.042, "c": 9.592, "beta": 109.4}, "sites": [["Cs", "2e", 0.2327, 0.25, 0.4323], ["Ca", "2e", 0.2657, 0.25, 0.9536], ["P", "2e", 0.6957, 0.25, 0.8262], ["Se", "2e", 0.8872, 0.25, 0.6786], ["Se", "2e", 0.8974, 0.25, 0.06], ["Se", "4f", 0.4829, -0.0002, 0.7874]], "relaxed_in": "r²SCAN+rVV10", "starting_structure": "a calculated one from the Alexandria database"}, "ground_state": {"method": "r²SCAN+rVV10", "program": "our DFT code", "energy_above_hull_meV_per_atom": 2, "magnetic_order": "none"}, "run_times": {"this_property": ["Our DFT code, r²SCAN+rVV10 single point with Bader charges (14 atoms, 96 k-points): 17 s on 16 vCPUs (Intel Xeon)."]}}